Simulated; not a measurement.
{"formula": "Rb6HgSe4", "space_group": "P6_3mc", "property": "piezoelectric response", "method": {"name": "r²SCAN+rVV10, from the Berry phases and stresses of strained cells, the Born charges and the vibrations at Γ, at 0 K, with the response to a field in r²SCAN", "program": "dft", "known_error": "In our tests of r²SCAN on three crystals like wurtzite, d₃₃ was 2 to 20% from the measured one, and a soft crystal's coefficients, or those whose electrons' and atoms' parts largely cancel, can be much further off."}, "notes": ["The coefficients are the independent ones of one domain, in Voigt's notation, with x along a and y in the plane of a and b. e is for a held strain, and d for a free crystal. Both change sign in the inverted crystal.", "The values leave out spin–orbit coupling.", "The remaining notes are on the crystal's structure and ground state.", "The gap in r²SCAN+rVV10 is typically 20 to 30% too narrow, by our tests."], "structure": {"cell": {"a": 10.73, "c": 8.102}, "sites": [["Rb", "6c", 0.1494, 0.8506, 0], ["Rb", "6c", 0.4756, 0.5244, 0.3185], ["Hg", "2b", "1/3", "2/3", 0.6949], ["Se", "2b", "1/3", "2/3", 0.0345], ["Se", "6c", 0.1931, 0.8069, 0.595]], "relaxed_in": "r²SCAN+rVV10", "starting_structure": "a calculated one from the Materials Project"}, "values": {"largest_longitudinal_e_C_per_m2": 0.41, "largest_longitudinal_d_pC_per_N": 42.6, "largest_shear_d_pC_per_N": 44.9, "size_of_hydrostatic_d_pC_per_N": 12.7, "largest_longitudinal_g_mV_m_per_N": 467, "largest_thickness_coupling_k2_percent": 10.6, "largest_shear_thickness_coupling_k2_percent": 13.5, "largest_clamped_film_e31f_C_per_m2": 0.46, "largest_harvesting_figure_GPa": 2.7, "e_C_per_m2": {"e15": 0.03, "e31": 0.15, "e33": -0.41}, "d_pC_per_N": {"d15": 3.1, "d31": 14.9, "d33": -42.6}, "elastic_constants_GPa": {"C11": 36.2, "C12": 16.7, "C13": 15.0, "C33": 20.0, "C44": 9.4}}, "ground_state": {"method": "r²SCAN+rVV10", "program": "dft", "energy_above_hull_meV_per_atom": 0, "magnetic_order": "none"}, "notes_on_the_results": {"notes": ["The longitudinal e is largest in size along c, at −0.41 C/m². Of that, −0.13 comes from the electrons with the atoms held, and −0.28 from the atoms' shifts, to which the vibration at 104 cm⁻¹ (63% Se and 34% Rb, by kinetic energy) gives −0.31.", "A plate's most nearly longitudinal thickness vibration has a coupling k² of up to 10.6%, with the plate's normal along c. Along it, the static permittivity with the cell held is 7.8, and the stiffness against stretching is 20 GPa. A shear thickness vibration's k² is up to 13.5%, with the normal along any direction 32° from c. Its motion is along (x, y, z) = (0.73, 0.00, −0.69) if the normal lies between x and z, with an e of 0.25 C/m² in size and a stiffness at zero field of 6.0 GPa. The static permittivity along that normal is 7.7.", "In a film that its substrate holds in the plane, the transverse coefficient e₃₁,f, which is the charge on its faces for a stretch in the plane, is up to 0.46 C/m² in size, with the film's normal along c. With that normal, e₃₁,f is +0.46 C/m² for any stretch in the plane. Of the +0.46, +0.16 comes from the electrons with the atoms held, and +0.30 from the atoms' shifts, to which the vibration at 104 cm⁻¹ (63% Se and 34% Rb, by kinetic energy) gives +0.35. The harvesting figure e₃₁,f²/ε is up to 2.7 GPa, with the normal along c, where the film's relative permittivity is 8.8.", "In size, the largest longitudinal d is 42.6 pC/N, along c. The largest voltage coefficient g of a plate with electrodes on its faces, which is d over the free crystal's permittivity, both along its normal, is 467 mV m/N, along c. The largest shear coefficient of any cut is 44.9 pC/N in size, with the field along any direction 35° from c, and the shear in a plane that contains the field. The hydrostatic coefficient, which is the polarisation that an equal pressure on all sides gives, is 12.7 pC/N in size. For a field along the polar axis, in whichever sense gives the larger result, the least of the three principal strain coefficients is −14.9 pC/N."]}, "run_times": {"this_property": ["r²SCAN+rVV10 finite-difference Γ-point phonons with their ground state (22 atoms, 36 k-points): 3.3 min on 16 vCPUs (AMD EPYC).", "r²SCAN DFPT permittivity and Born charges with their ground state (22 atoms, 36 k-points, further k-points of its own for the field's response): 70 s on 16 vCPUs (AMD EPYC).", "r²SCAN+rVV10 single point with Berry-phase polarisation, 3 runs (22 atoms, 36 k-points): 42 to 45 s each on 4 vCPUs (AMD EPYC), summing to 2.2 min.", "r²SCAN+rVV10 single point with Berry-phase polarisation, 2 runs (22 atoms, 36 k-points): 26 to 27 s each on 16 vCPUs (AMD EPYC).", "Together these used 95 vCPU-minutes."]}}